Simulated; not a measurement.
{"formula": "ZrRhBi", "space_group": "F-43m", "property": "Seebeck coefficient against doping and temperature", "of": {"carriers": "holes"}, "method": {"name": "Boltzmann equation at a constant relaxation time, on r²SCAN's bands with spin–orbit coupling", "program": "The DFT code and BoltzTraP2 26.3.1", "known_error": "In our only tests with gaps over 1 eV in r²SCAN, on three oxides and TiCoSb, whose gaps reach 2.2 eV, it fell short of all 14 measured coefficients, typically by a third."}, "notes": ["BoltzTraP2 interpolated the bands from 156 k-points that symmetry leaves distinct, and misses further points near the edges by about 1 meV.", "In an intermetallic compound of a transition metal, HSE06 can make the gap far too wide.", "Each mass is that of one parabolic band with as many holes and the same conductivity or Seebeck coefficient. Those are of the holes alone, and count the undoped crystal's own among them.", "While one sign of carrier conducts, the coefficient depends on how the relaxation time changes with energy, and not on its length. The second set of values has scattering in proportion to the density of states, which in doped crystals missed measurements by more, nearly always falling short, and sometimes had the wrong sign.", "Doping only moves the Fermi level in the static crystal's bands, which is crude at 10²¹ per cm³. Phonon drag and polarons are left out, and whether the crystal can be so doped or so heated isn't calculated."], "caution": "Some of these results are doubtful; see the notes after them.", "structure": {"cell": {"a": 6.406}, "sites": [["Zr", "4a", 0, 0, 0], ["Rh", "4c", 0.25, 0.25, 0.25], ["Bi", "4b", 0.5, 0.5, 0.5]], "relaxed_in": "r²SCAN", "starting_structure": "a calculated one, made by putting other elements into a structure from the Materials Project or the Crystallography Open Database and relaxing it with the learned potential PET-OMat"}, "values": {"net_doping_per_cm3": [1e+18, 1e+19, 1e+20, 1e+21], "seebeck_coefficient_microvolt_per_K": {"300 K": [508, 313, 140, 46], "600 K": [613, 416, 228, 96], "900 K": [540, 486, 296, 144]}, "seebeck_coefficient_with_scattering_by_density_of_states_microvolt_per_K": {"300 K": [447, 254, 91, 12], "600 K": [543, 346, 161, 28], "900 K": [556, 403, 212, 54]}, "conductivity_over_relaxation_time_1e18_per_ohm_m_s": {"300 K": [0.042, 0.42, 4.0, 33], "600 K": [0.038, 0.38, 3.7, 31], "900 K": [0.044, 0.35, 3.4, 29]}, "undoped_seebeck_coefficient_microvolt_per_K": {"600 K": 306, "900 K": 161}, "undoped_seebeck_coefficient_with_scattering_by_density_of_states_microvolt_per_K": {"600 K": 774, "900 K": 490}, "undoped_conductivity_over_relaxation_time_1e18_per_ohm_m_s": {"600 K": 0.00044, "900 K": 0.025}, "undoped_carriers_of_each_sign_per_cm3": {"600 K": 7800000000000000.0, "900 K": 4.6e+17}, "fermi_level_below_the_valence_band_top_eV": {"300 K": [-0.09, -0.02, 0.06, 0.26], "600 K": [-0.23, -0.11, 0.02, 0.24], "900 K": [-0.4, -0.23, -0.04, 0.21]}, "conductivity_mass_in_electron_masses": {"300 K": [0.67, 0.67, 0.71, 0.86], "600 K": [0.74, 0.74, 0.76, 0.9], "900 K": [0.82, 0.82, 0.83, 0.96]}, "seebeck_mass_in_electron_masses": {"300 K": [1.1, 1.1, 1.2, 1.5], "600 K": [1.3, 1.3, 1.3, 1.7], "900 K": [1.5, 1.5, 1.5, 1.9]}, "highest_power_factor_over_relaxation_time_1e10_W_per_m_K2_s": {"300 K": 7.9, "600 K": 29, "900 K": 61}, "doping_at_that_power_factor_per_cm3": {"300 K": 1e+20, "600 K": 1e+21, "900 K": 1e+21}, "seebeck_coefficient_at_that_power_factor_microvolt_per_K": {"300 K": 121, "600 K": 96, "900 K": 144}, "with_a_coefficient_of_at_least_100_microvolt_per_K": {"highest_power_factor_over_relaxation_time_1e10_W_per_m_K2_s": {"600 K": 29}, "doping_at_that_power_factor_per_cm3": {"600 K": 9e+20}, "seebeck_coefficient_at_that_power_factor_microvolt_per_K": {"600 K": 100}}, "gap_of_these_bands_eV": 1.06}, "ground_state": {"method": "r²SCAN", "program": "dft", "energy_above_hull_meV_per_atom": 0, "magnetic_order": "none"}, "notes_on_the_results": {"notes": ["The undoped crystal's own electrons and holes change the coefficient by 10 μV/K or more up to 10¹⁸ per cm³ at 900 K, and the second set's often at heavier doping and lower temperature too. Those values hang on the gap, and on giving electrons and holes the same relaxation time. HSE06 gives these bands a gap of 1.25 eV.", "The bands have a gap of 1.06 eV, against a gap of 1.14 eV without spin–orbit coupling.", "Within 0.3 eV of their top, the valence bands have maxima at Γ (one valley, shared by 2 bands).", "The undoped values hang on the gap, and the coefficient above all on the assumption that electrons and holes have the same relaxation time. At 600 K they hold only for a perfect crystal, since a real one's defects can outnumber so few carriers. At 600 K the coefficient can be tens of μV/K off, since the sums count no state over 18 kT from the Fermi level. At 300 K the gap is too wide for the sums to give them.", "The highest power factor is sought among the dopings of 10¹⁷ to 10²¹ per cm³ that give the coefficient the carriers' own sign, and leave the Fermi level within 0.5 eV of the gap. At 600 and 900 K it is still rising at one of those limits. At 600 K its coefficient is under 100 μV/K in size, so the carriers' own conduction of heat would leave a poor thermoelectric.", "The remaining notes are on the crystal's structure and ground state.", "Spin–orbit coupling narrows the gap in r²SCAN little, if at all. In our tests on such compounds of Pb, Bi or Po, that gap was typically 20 to 30% narrower than HSE06's, which may itself be too wide."]}, "run_times": {"this_property": ["r²SCAN+SOC single point with band energies, 4 runs (3 atoms, 5×5×5 k-mesh): from 7 s (bands at 5 k-points) to 27 s (bands at 105 k-points) on 4 vCPUs (Intel Xeon), summing to 63 s.", "BoltzTraP2, band interpolation and Boltzmann transport (3 atoms, 12 bands, 156 irreducible k-points): 17 s on 4 vCPUs (AMD EPYC).", "BoltzTraP2, band interpolation and search for valleys (3 atoms, 12 bands, 156 irreducible k-points): 13 s on 4 vCPUs (AMD EPYC).", "Together these used 6.2 vCPU-minutes."]}}